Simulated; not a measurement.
{"formula": "Rb5Cl2F3", "space_group": "C2/m", "property": "Bader charges", "method": {"name": "r²SCAN+rVV10, with Bader's analysis of the density", "program": "our DFT code", "known_error": "In our tests on over 100 crystals, our DFT code's and VASP's mean charges of an element differed by 0.01 e in the median, and by about 0.3 e at most, in perchlorates, where our DFT code's match a calculation with all the electrons."}, "notes": ["A Bader charge is not an oxidation state: in a salt it's usually smaller, and in an alloy it also counts how the atoms share the space.", "Our own script averages the atoms' charges, and gives any maximum of the density on a bond between two like atoms of a non-metal or metalloid to those atoms.", "The remaining notes are on the crystal's structure and ground state.", "The gap of a halide in r²SCAN+rVV10 is typically 25 to 35% too narrow, by our tests."], "structure": {"cell": {"a": 14.809, "b": 4.268, "c": 10.551, "beta": 125.22}, "sites": [["Rb", "2a", 0, 0, 0], ["Rb", "4i", 0.0795, 0, 0.4111], ["Rb", "4i", 0.3059, 0, 0.1853], ["Cl", "4i", 0.3282, 0, 0.7311], ["F", "2d", 0, 0.5, 0.5], ["F", "4i", 0.1162, 0, 0.8766]], "relaxed_in": "r²SCAN+rVV10", "starting_structure": "a calculated one from the Alexandria database"}, "values": {"mean_charges_e": {"Rb": 0.87, "Cl": -0.85, "F": -0.88}, "mean_basin_volumes_Å3": {"Rb": 27.1, "Cl": 37.8, "F": 19.1}}, "ground_state": {"method": "r²SCAN+rVV10", "program": "our DFT code", "energy_above_hull_meV_per_atom": 25, "magnetic_order": "none"}, "run_times": {"this_property": ["Our DFT code, r²SCAN+rVV10 single point with Bader charges (10 atoms, 144 k-points): 9 s on 16 vCPUs (Intel Xeon)."]}}